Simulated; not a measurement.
{"formula": "BaRu3O9", "space_group": "P2_1/m", "property": "magnetic ground state among collinear orders", "method": {"name": "r²SCAN", "program": "dft", "known_error": "On oxides and halides that come out as metals without a U in our tests, it told rightly whether a magnet has a net moment or is an antiferromagnet in 25 of 44, and gave moments to 32 of 38 that have no magnetic order. Its competing phases and elements may have used one too. Put on one zero, their energies agreed within 0.13 meV per atom in nine of ten, but about one magnetic run in fifty ended in another state."}, "notes": ["The moments are spins alone, and a site's is that within a sphere whose radius is about 0.4 of its atom's shortest bond. That holds only a third to three quarters of a 4d or 5d ion's spin.", "A label such as Ru1 counts that element's sites, in the structure's order.", "Without a U, r²SCAN can turn an insulating oxide or halide with moments into a metal.", "r²SCAN can give a metal moments that are too large, or that the real one lacks, and can choose the wrong order."], "caution": "Some of these results are doubtful; see the notes after them.", "values": {"magnetic_order": "antiferromagnetic", "kind_of_order_is_decided_in_this_method": true, "net_moment_μB_per_formula_unit": 0.0, "site_moments_μB": {"Ru1": [0.76, -0.76], "Ru2": [0.98, -0.98], "O4": [0.06, -0.06], "O5": [0.06, -0.06]}, "list_of_orders": [{"order": "the ground state's order (spins opposed in all of the Ru2–Ru2 pairs at 3.13 Å, all of the Ru1–Ru2 pairs at 3.68 Å, all at 3.70 Å and all of the Ru2–Ru2 pairs at 3.71 Å)", "energy_meV_per_magnetic_atom": -71}, {"order": "spins opposed in all of the Ru2–Ru2 pairs at 3.13 Å, all of the Ru1–Ru2 pairs at 3.68 Å, none at 3.70 Å and all of the Ru2–Ru2 pairs at 3.71 Å", "energy_meV_per_magnetic_atom": -62}, {"order": "spins opposed in none of the Ru2–Ru2 pairs at 3.13 Å, all of the Ru1–Ru2 pairs at 3.68 Å, all at 3.70 Å and all of the Ru2–Ru2 pairs at 3.71 Å", "energy_meV_per_magnetic_atom": -45}, {"order": "spins opposed in none of the Ru2–Ru2 pairs at 3.13 Å, all of the Ru1–Ru2 pairs at 3.68 Å, all at 3.70 Å and none of the Ru2–Ru2 pairs at 3.71 Å", "energy_meV_per_magnetic_atom": 0}]}, "structure": {"cell": {"a": 5.674, "b": 7.535, "c": 7.824, "beta": 94.09}, "sites": [["Ba", "2e", 0.0312, 0.25, 0.4297], ["Ru", "2a", 0, 0, 0], ["Ru", "4f", 0.4718, 0.0033, 0.6971], ["O", "2e", 0.0393, 0.25, 1.0057], ["O", "2e", 0.4192, 0.25, 0.687], ["O", "2e", 0.4824, 0.25, 0.2967], ["O", "4f", 0.1736, 0.5195, 0.7931], ["O", "4f", 0.2901, 0.526, 0.1276], ["O", "4f", 0.2928, 0.5282, 0.4752]], "relaxed_in": "r²SCAN", "starting_structure": "a calculated one from the Alexandria database"}, "ground_state": {"method": "r²SCAN", "program": "dft", "energy_above_hull_meV_per_atom": 89}, "notes_on_the_results": {"notes": ["By their coarse meshes of k-points, the list's energies can be several meV off.", "Spins are opposed in all of the Ru2–Ru2 pairs at 3.12 Å and in all of the Ru1–Ru2 pairs at 3.69 Å. The pairs that O bridges at over 140° are Ru–O–Ru at 3.69 to 3.82 Å (146 to 166°), all opposed.", "This is the lowest state found from 26 collinear starts. The list's distances and energies, per Ru, are from rougher runs with fewer k-points, on the structure relaxed from parallel spins. With the two compared states relaxed and with the full k-points, this state lies 81 meV per Ru below the state that parallel spins led to. Some spins of a parallel start turned over by themselves, so there is no relaxed parallel state to compare with. The list leaves out further states, from −42 up.", "The ground state leaves out spin–orbit coupling, which is strong on Ru, and can change or remove the moments, and with them the order and any gap."]}}